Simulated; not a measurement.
{"formula": "Ag8Sb5As3S16", "space_group": "P1", "property": "Bader charges", "method": {"name": "r²SCAN, with Bader's analysis of the density", "program": "our DFT code", "known_error": "In our tests on over 100 crystals, our DFT code's and VASP's mean charges of an element differed by 0.01 e in the median, and by about 0.3 e at most, in perchlorates, where our DFT code's match a calculation with all the electrons."}, "notes": ["Sites are numbered by element in the order of the structure's list, and are given only where an element's atoms differ by 0.05 e or more.", "A Bader charge is not an oxidation state: in a salt it's usually smaller, and in an alloy it also counts how the atoms share the space.", "Our own script averages the atoms' charges, and gives any maximum of the density on a bond between two like atoms of a non-metal or metalloid to those atoms.", "The values leave out spin–orbit coupling.", "The remaining notes are on the crystal's structure and ground state.", "r²SCAN puts Cu's and Ag's filled d levels too high, so such a compound's gap is typically 0.6 to 1.1 eV too narrow, and can close."], "values": {"mean_charges_e": {"Ag": 0.46, "Sb": 1.24, "As": 0.84, "S": -0.77}, "charges_of_unlike_sites_e": {"Sb1": 1.24, "Sb2": 1.24, "Sb3": 1.2, "Sb4": 1.26, "Sb5": 1.24, "S1": -0.7, "S2": -0.74, "S3": -0.84, "S4": -0.84, "S5": -0.74, "S6": -0.86, "S7": -0.74, "S8": -0.7, "S9": -0.81, "S10": -0.86, "S11": -0.83, "S12": -0.73, "S13": -0.73, "S14": -0.84, "S15": -0.74, "S16": -0.7}, "mean_basin_volumes_Å3": {"Ag": 20.1, "Sb": 21.7, "As": 19.2, "S": 23.6}}, "structure": {"cell": {"a": 5.925, "b": 8.681, "c": 13.781, "alpha": 96.22, "beta": 90.15, "gamma": 89.97}, "sites": [["Ag", "1a", 0, 0, 0], ["Ag", "1a", -0.0027, 0.5038, 0.4989], ["Ag", "1a", 0.0172, 0.0853, 0.6337], ["Ag", "1a", 0.4781, 0.0478, 0.7826], ["Ag", "1a", 0.4936, 0.1515, 0.4161], ["Ag", "1a", 0.4974, 0.6488, 0.9172], ["Ag", "1a", 0.5156, 0.5546, 0.2809], ["Ag", "1a", 0.9772, 0.5914, 0.1328], ["Sb", "1a", 0.0293, 0.8597, 0.349], ["Sb", "1a", 0.4705, 0.2886, 0.067], ["Sb", "1a", 0.52, 0.4036, 0.6672], ["Sb", "1a", 0.533, 0.789, 0.5579], ["Sb", "1a", 0.9651, 0.353, 0.8495], ["As", "1a", 0.009, 0.2482, 0.2551], ["As", "1a", 0.4857, 0.8982, 0.1586], ["As", "1a", 0.9848, 0.7446, 0.7561], ["S", "1a", 0.0523, 0.1457, 0.4016], ["S", "1a", 0.0843, 0.4948, 0.3134], ["S", "1a", 0.1078, 0.3803, 0.6563], ["S", "1a", 0.118, 0.8229, 0.5335], ["S", "1a", 0.3683, 0.7568, 0.7598], ["S", "1a", 0.3762, 0.3156, 0.8785], ["S", "1a", 0.4082, 0.6517, 0.0997], ["S", "1a", 0.4409, 0.003, 0.0134], ["S", "1a", 0.5532, 0.5035, 0.505], ["S", "1a", 0.5856, 0.1355, 0.5982], ["S", "1a", 0.6163, 0.824, 0.3759], ["S", "1a", 0.6241, 0.2621, 0.259], ["S", "1a", 0.8693, 0.883, 0.1542], ["S", "1a", 0.8796, 0.3242, 0.0372], ["S", "1a", 0.9096, 0.9909, 0.8161], ["S", "1a", 0.9386, 0.6391, 0.9012]], "relaxed_in": "r²SCAN", "starting_structure": "a calculated one from the Materials Project"}, "ground_state": {"method": "r²SCAN", "program": "our DFT code", "energy_above_hull_meV_per_atom": 11, "magnetic_order": "none"}, "run_times": {"this_property": ["Our DFT code, r²SCAN single point with Bader charges (32 atoms, 64 k-points): 60 s on 16 vCPUs (AMD EPYC)."]}}